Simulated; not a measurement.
{"formula": "Cu2Cd0.5Mg0.5SiSe4", "space_group": "Pmn2_1", "property": "random alloy", "of": {"alloy": "Cu2Cd1-xMgxSiSe4", "x": 0.5}, "method": {"name": "r²SCAN on a special quasirandom cell of 96 atoms, at 0 K and without the entropy of mixing; the gap is HSE06's without spin–orbit coupling, self-consistent on one k-point, plus what a dense mesh adds in the end members, and with degenerate band edges averaged", "program": "The DFT code, and icet 4.0 for the arrangement", "known_error": "In our tests on 80 compounds of Cu or Ag, HSE06 missed the measured gap by 0.35 eV on average, and was usually too narrow; in 15 alloys, mostly of tetrahedral semiconductors, its bowing was 0.2 eV off on average."}, "notes": ["The gap with spin–orbit coupling is HSE06's, less the 0.02 eV that the coupling takes from the end members' gaps in r²SCAN, in proportion.", "In our tests two codes' mixing energies differed by up to 1.3 meV per atom, which here would be 0.04 eV in the interaction parameter.", "The cell has only 12 shared sites, so it is a rough stand-in for a random alloy.", "The distances are means over each shared site's 4 nearest atoms.", "The formation energy is relative to fcc Cu, hcp Cd, hcp Mg, diamond Si and trigonal Se."], "structure": {"cell": {"a": 7.987, "b": 6.795, "c": 6.543}, "sites": [["Cu", "4b", 0.252, 0.1761, 0], [{"Cd": 0.5, "Mg": 0.5}, "2a", 0, 0.6527, 0.0081], ["Si", "2a", 0, 0.3229, 0.5079], ["Se", "2a", 0, 0.298, 0.1568], ["Se", "2a", 0, 0.6473, 0.6066], ["Se", "4b", 0.2295, 0.1582, 0.6336]], "relaxed_in": "r²SCAN", "starting_structure": "one between the relaxed Cu2CdSiSe4 and Cu2MgSiSe4, both begun in the structure of Cu2CdSiSe4, which is a calculated one from the Materials Project"}, "values": {"band_gap_eV": 1.81, "band_gap_with_spin_orbit_eV": 1.79, "gap_type": "direct", "valence_top_at": "Γ", "conduction_bottom_at": "Γ", "bowing_at_this_x_eV": 0.12, "end_members_gaps_in_this_structure_eV": {"Cu2CdSiSe4": 1.57, "Cu2MgSiSe4": 2.1}, "mixing_energy_meV_per_atom": 0.4, "interaction_parameter_eV_per_shared_site": 0.013, "formation_energy_eV_per_atom": -0.557, "density_g_per_cm3": 5.05, "volume_Å3_per_atom": 22.19, "volume_above_vegards_law_percent": 0.0, "mean_nearest_neighbour_distances_Å": {"Cd–Se": 2.66, "Mg–Se": 2.6}}, "ground_state": {"method": "r²SCAN", "program": "dft", "energy_above_hull_meV_per_atom": 7}, "notes_on_the_results": {"notes": ["Among measured and predicted phases the hull is of Cu2CdSiSe4 (Pmn2_1), Cu3SiSe4 (I-42m), Mg2SiSe4 (Pnma) and Cu, and lies 7 meV per atom below the end members in this structure, from which the mixing energy is taken.", "The structure is the supercell's average, in Cu2CdSiSe4's symmetry, and the atoms lie up to 0.05 Å from its sites. A learned potential took the relaxation's first steps, and DFT finished it."]}, "run_times": {"this_property": ["r²SCAN single point, 3 runs (16 atoms): from 34 s (120 k-points) to 53 s (128 k-points) on 4 vCPUs (AMD EPYC), summing to 2.1 min.", "r²SCAN relaxation (16 atoms, 54 k-points, 5 steps): 16 s on 16 vCPUs (AMD EPYC).", "r²SCAN single point with band energies (16 atoms, 72 k-points, bands at 93 k-points): 30 s on 16 vCPUs (AMD EPYC).", "r²SCAN single point with band energies (16 atoms, 72 k-points, bands at 4 k-points): 37 s on 4 vCPUs (AMD EPYC).", "The learned potential PET-MAD, first guess at the structure, which DFT may not use (16 atoms): 10 s on 4 vCPUs (AMD EPYC).", "r²SCAN single point, 4 runs (16 atoms): from 29 s (48 k-points) to 40 s (120 k-points) on 4 vCPUs (AMD EPYC), summing to 2.3 min.", "r²SCAN relaxation (16 atoms, 36 k-points, 4 steps): 24 s on 4 vCPUs (AMD EPYC).", "r²SCAN relaxation (96 atoms, 2×2×2 k-mesh, 4 steps): 2.2 min on 16 vCPUs (AMD EPYC).", "r²SCAN single point with band energies, 2 runs: 15 s (16 atoms, 36 k-points, bands at 66 k-points) and 34 s (96 atoms, 1 k-point, bands at 2 k-points) on 16 vCPUs (AMD EPYC).", "r²SCAN single point with band energies, 3 runs (16 atoms): from 13 s (6 k-points, bands at 3 k-points) to 17 s (36 k-points, bands at 4 k-points) on 4 vCPUs (AMD EPYC), summing to 43 s.", "The learned potential PET-MAD, relaxations of the shaken end members, with the choice of their supercell (96 atoms): 62 s on 4 vCPUs (AMD EPYC).", "HSE06 single point with band energies, 4 runs (16 atoms, bands at 3 k-points): from 34 s (6 k-points) to 70 s (54 k-points) on 16 vCPUs (AMD EPYC), summing to 3.2 min.", "icet and the learned potential PET-MAD, search for a special quasirandom structure, and its relaxation to start DFT from (96 atoms): 42 s on 4 vCPUs (AMD EPYC).", "r²SCAN+SOC single point with band energies, 2 runs (16 atoms, 6 k-points, bands at 3 k-points): 38 to 39 s each on 4 vCPUs (AMD EPYC).", "HSE06 single point with unfolded bands (96 atoms, 1 k-point, bands at 2 k-points): 30 min on 32 vCPUs (AMD EPYC).", "Together these used 18 vCPU-hours.", "Its runs, timed or not, include those on its pure end members."]}}